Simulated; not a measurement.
{"formula": "Ba4CaMg3", "space_group": "Pmmm", "property": "plasma frequency and Fermi velocity", "method": {"name": "r²SCAN", "program": "The DFT code and BoltzTraP2 26.3.1", "known_error": "In our tests on 28 metals, its plasma frequencies missed the measured ones by 13% in the median and were mostly too high, most of all in the magnets Fe and FeSn, at 1.7 and 2.6 times the measured."}, "notes": ["BoltzTraP2 interpolated the bands from 990 irreducible k-points. The sums over the Fermi surface are at 300 K, without spin–orbit coupling. The plasma frequency is Drude's, unscreened. All electrons are taken to have one mean free path λ, which isn't calculated. Correlations that make electrons heavier are left out.", "These are the figures of the magnetic order that is given, and can change much with that order."], "structure": {"cell": {"a": 4.461, "b": 6.338, "c": 12.777}, "sites": [["Ba", "1a", 0, 0, 0], ["Ba", "1c", 0, 0, 0.5], ["Ba", "2r", 0, 0.5, 0.2664], ["Ca", "1f", 0.5, 0.5, 0], ["Mg", "1h", 0.5, 0.5, 0.5], ["Mg", "2s", 0.5, 0, 0.2421]], "relaxed_in": "r²SCAN", "starting_structure": "a calculated one from the Alexandria database"}, "values": {"plasma_frequency_eV": 2.17, "rms_fermi_velocity_1e5_m_per_s": 3.25, "resistivity_times_mean_free_path_1e-16_ohm_m2": 37.1, "lowest_plasma_frequency_eV": 1.48, "highest_plasma_frequency_eV": 2.98, "resistivity_times_mean_free_path_along_best_axis_1e-16_ohm_m2": 22.4, "resistivity_times_mean_free_path_along_worst_axis_1e-16_ohm_m2": 63.9}, "ground_state": {"method": "r²SCAN", "program": "dft", "energy_above_hull_meV_per_atom": null, "magnetic_order": "antiferromagnetic"}, "notes_on_the_results": {"notes": ["The plasma frequency is 2.98 eV along a, 1.73 along b and 1.48 along c, with a root mean square of 2.17. On their own k-mesh, these sums have 0.77 states per eV and atom at the Fermi level.", "The resistivity times λ is 22.4 × 10⁻¹⁶ Ω m² along a, 48.5 along b and 63.9 along c, with a harmonic mean of 37.1.", "The remaining notes are on the crystal's structure and ground state.", "The spin density's absolute value adds up to 2.40 μB per formula unit, and the moments within atomic spheres, without their signs, to 0.38. Before it's relaxed, this state lies 2.6 meV per atom below the one without spin, and 2.6 on a finer k-mesh. Another pattern of the spins is too close in energy to rank, so the pattern is in doubt, and with it the bands near the Fermi level. DFT often gives a metal weak moments that the real one lacks, so this one's may not be real.", "The energy above the hull has no value, since the competing phases weren't searched for spins that no one atom holds, which could lower them too."]}, "run_times": {"this_property": ["r²SCAN single point with band energies, 2 runs (16 atoms, 120 k-points, spin-polarised): 6.6 min (bands at 35 k-points) and 7.8 min (bands at 70 k-points) on 4 vCPUs (Intel Xeon).", "r²SCAN single point with band energies, 8 runs (16 atoms, 120 k-points, spin-polarised): from 2.0 min (bands at 320 k-points) to 4.1 min (bands at 495 k-points) on 16 vCPUs (Intel Xeon), summing to 22 min.", "BoltzTraP2, band interpolation and Boltzmann transport, 5 runs (16 atoms, 30 bands): from 6 s (156 irreducible k-points) to 17 s (990 irreducible k-points) on 4 vCPUs, summing to 46 s.", "Together these used 6.8 vCPU-hours."]}}